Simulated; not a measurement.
{"material": "amorphous SiO₂/largely crystalline HfO₂ with an oxide layer of 50% Al and 50% Dy, at 3.6×10¹⁴ cations/cm²", "family": "thinner and thicker dipole layers between amorphous silica and largely crystalline hafnia", "design": {"dopant": "Al", "codopant": "Dy", "share": 50, "cations": 4}, "added_cations_1e14_per_cm2": {"Al": 1.81, "Dy": 1.81}, "method": "Learned potentials made this structure. NEP89 quenched the two films, and PET-MAD relaxed them, and then, with every mass set to 25 u, melted the middle of the stack at 5000 K, held it at 3200 K for 4.5 ps, cooled it to 1400 K in 9 ps and then to 100 K, and relaxed it. r²SCAN in our DFT code at 500 eV (PAW, Γ point, dipole correction) then relaxed it for up to 12 steps, towards 0.12 eV/Å. Atoms tagged 0 stayed where the potentials put them, and those tagged 2 moved as one body. The undoped stacks' and crystalline oxides' values were calculated beforehand in our DFT code, with the same PAW files. A threshold shift is the vacuum step of a blank, which is the same stack with a layer of HfO₂, less this stack's. The learned potential is poor for open 4f shells, so it melted Y in place of Dy, and only the DFT relaxation tells the two apart. There Dy is trivalent, with its 4f electrons held in the core, so their levels are left out of the gap. The blank's layer has as many cations as this one. What HSE06 adds to the blank is taken from a blank with eight. No cell was tested for whether bonds still join the silica to the hafnia.", "check_against_measurements": "At this dose the method failed its check. With La, Al and Y, mean shifts from the blank were 0.165 V off, where predicting no shift gives 0.166, though the three came out in the measured order. From the stack with no layer, which wasn't the check's zero, they were 0.05 V off. The measured values were interpolated or scaled from other doses, and the other elements and quantities are unchecked at this one. Measured with Al alone, in other stacks: +40 mV for each 10¹⁴/cm² (Suarez-Segovia et al., IEEE Electron Device Letters), and +0.12 V for 0.56 nm of its oxide (Zheng et al., IEEE Transactions on Electron Devices, 2022). Measured with Dy alone, in other stacks: about −0.25 V from a 1 nm cap, of which an unknown share reached the interface (Van Elshocht et al., Journal of Vacuum Science and Technology B 27, 209, 2009).", "limits": "There is no silicon channel, gate metal or fixed charge, and the layer was put at the interface by hand. The potentials have no explicit long-range electrostatics. PET-MAD's energies favour large dipoles more than r²SCAN's do, so it probably exaggerates differences between layers. The slab's free faces can set its gap. The melt's height is fixed by an assumed volume for each oxide, which the added thickness mostly repeats.", "note": "This is one small glass. Its step scatters from glass to glass by 0.6 to 1.2 V, depending on the layer, so only the mean of many is a prediction. A state's shares are as our DFT code divides it among the atoms, and another division would give other shares.", "caution": "Some of these results are doubtful; see the notes after them.", "zero_of_the_shifts": "The blank only adds HfO₂ to HfO₂, which should shift nothing, yet its vacuum step lies 0.21 ± 0.05 V from that of the stack with no layer, for an unknown cause. So the zero of these shifts is unsure by about that much, and those from the blank were mostly more negative than the measured ones. This layer's mean shift is negative from the blank and positive from the stack with no layer, so the calculation doesn't show which way it moves a threshold.", "threshold_shift_of_all_cells_V": {"mean": -0.112, "standard_error": 0.088, "cells": 124, "mean_from_the_stack_with_no_layer": 0.103}, "r2SCAN": {"vacuum_step_hafnia_less_silica_eV": -0.905, "slab_gap_eV": 4.571, "highest_filled_state_shares": {"O": 0.95, "Si": 0.0, "Hf": 0.05, "Dy": 0.0, "Al": 0.0}, "lowest_empty_state_shares": {"O": 0.41, "Si": 0.0, "Hf": 0.59, "Dy": 0.0, "Al": 0.0}, "threshold_shift_V": -0.082, "largest_force_left_eV_per_angstrom": 0.056, "dopants": {"Al": {"effective_coordination_number": 4.39, "oxygen_bond_angstrom": 1.787, "share_of_its_oxygens_on_Si": 0.29, "share_of_its_oxygens_on_Hf": 0.71}, "Dy": {"effective_coordination_number": 5.37, "oxygen_bond_angstrom": 2.302, "share_of_its_oxygens_on_Si": 0.46, "share_of_its_oxygens_on_Hf": 0.69}}, "Si_O_Si_bridges": 43, "oxygens_on_one_Si": 10, "O_O_bonds": 0}, "structure_from_the_learned_potentials": {"cell_angstrom": [10.5, 10.5, 27.0], "elements": "O O O O O O Si O O O O Si O Si O O O O O O Si Si O O O Si O O Si Si O O Si O O O Si Si O O O Si O Si O Si O O O O O Si Si Si O O Si Si O Si O Si O Si O O O Si O O O Si O O O Hf O O O Hf Hf Hf O O O Hf Hf O O O O O O O O O O O Hf O O Hf O Hf O Hf O O Hf Hf O O Hf O O Hf Hf Hf O O O O O Hf Hf Hf O O O O O O Hf O O O Hf Hf O O Hf Hf O O Dy O O O Al Al O O Dy O", "tags": "1000110101101101010001000110101111010011010010111001100011011011001000101211222212112122121222211111122121122121211221122221211112122112111222121111111111", "positions_angstrom": [[1.222, 3.03, 14.131], [0.661, 9.747, 7.983], [6.392, 0.08, 5.718], [7.056, 6.276, 7.608], [8.206, 1.455, 11.613], [6.598, 4.43, 9.574], [3.548, 4.322, 8.23], [10.324, 0.082, 10.365], [1.014, 5.761, 5.36], [1.996, 8.849, 10.033], [0.657, 3.992, 17.775], [2.032, 4.522, 5.659], [7.545, 4.715, 14.447], [6.274, 9.926, 9.628], [0.21, 8.219, 5.865], [8.678, 1.784, 9.156], [8.786, 9.761, 6.708], [3.301, 5.207, 9.578], [6.623, 9.384, 8.132], [3.448, 2.837, 8.877], [7.683, 5.137, 8.539], [4.264, 6.413, 12.617], [4.848, 4.446, 7.26], [6.923, 8.059, 5.782], [3.56, 4.6, 5.007], [10.167, 6.554, 9.312], [5.303, 5.553, 11.703], [0.083, 6.417, 7.771], [3.349, 9.781, 10.129], [8.781, 2.547, 7.732], [4.573, 7.928, 13.118], [2.929, 6.596, 11.714], [0.523, 9.342, 9.544], [4.027, 5.425, 13.916], [0.452, 0.403, 5.604], [3.16, 6.815, 16.224], [10.4, 6.648, 6.161], [6.131, 1.59, 6.285], [0.812, 5.89, 10.204], [2.455, 1.75, 16.194], [1.228, 3.154, 5.21], [0.901, 4.338, 13.238], [7.602, 1.926, 6.844], [0.953, 1.858, 6.171], [10.021, 8.098, 9.718], [5.069, 4.354, 5.654], [8.752, 5.837, 9.529], [4.866, 9.129, 9.968], [6.057, 3.015, 11.938], [2.431, 1.623, 6.78], [10.278, 2.245, 7.225], [8.8, 0.652, 10.331], [6.558, 1.402, 11.761], [3.51, 1.493, 7.973], [5.62, 2.829, 5.333], [5.017, 1.381, 7.439], [8.517, 5.237, 13.216], [6.407, 4.479, 11.199], [8.871, 6.285, 5.675], [2.228, 5.458, 10.795], [3.233, 10.341, 11.642], [7.275, 6.494, 6.016], [7.762, 5.003, 11.825], [2.326, 1.936, 14.529], [2.263, 4.556, 7.271], [8.531, 4.134, 7.6], [6.206, 0.477, 13.016], [10.399, 9.663, 6.537], [6.222, 5.468, 5.261], [3.064, 0.186, 8.782], [9.823, 4.312, 13.001], [7.186, 9.444, 6.597], [4.093, 9.857, 14.852], [4.282, 10.261, 21.981], [4.449, 9.143, 17.972], [9.622, 7.853, 17.824], [9.518, 2.614, 19.979], [7.778, 7.821, 21.935], [7.784, 10.263, 21.983], [6.029, 3.862, 21.563], [5.938, 2.984, 17.862], [7.781, 1.203, 20.458], [9.602, 1.529, 16.278], [7.915, 3.912, 17.45], [4.279, 2.568, 21.93], [4.325, 0.256, 16.713], [4.284, 6.448, 20.457], [9.531, 0.084, 20.169], [9.316, 6.697, 16.134], [4.278, 5.011, 21.989], [6.235, 9.957, 16.357], [2.524, 2.608, 19.978], [0.784, 5.008, 21.993], [9.526, 7.862, 19.978], [6.033, 0.085, 20.166], [1.643, 0.44, 14.324], [3.731, 2.254, 13.893], [6.387, 7.279, 15.98], [2.389, 3.024, 17.866], [5.567, 2.032, 16.142], [7.754, 6.568, 18.266], [6.034, 9.113, 21.555], [6.027, 2.611, 19.975], [10.066, 7.947, 14.576], [7.779, 5.012, 21.993], [9.595, 2.802, 17.871], [8.87, 6.792, 13.428], [0.774, 2.566, 21.934], [9.528, 3.862, 21.568], [6.12, 8.105, 17.817], [6.033, 5.332, 20.173], [4.317, 1.494, 18.332], [7.781, 6.451, 20.463], [2.438, 9.962, 17.283], [5.924, 0.92, 10.292], [2.535, 9.11, 21.556], [0.785, 6.445, 20.461], [8.16, 0.056, 16.818], [0.867, 6.989, 18.379], [2.54, 7.857, 19.971], [7.774, 2.569, 21.936], [4.288, 7.818, 21.929], [9.532, 5.336, 20.181], [2.6, 8.0, 17.766], [4.281, 1.199, 20.456], [0.81, 0.184, 16.471], [2.992, 4.318, 16.197], [7.814, 9.058, 18.132], [7.692, 1.474, 18.26], [0.789, 7.816, 21.928], [5.673, 4.707, 16.467], [2.532, 5.33, 20.171], [9.532, 9.114, 21.561], [1.13, 8.449, 13.431], [1.196, 5.661, 14.15], [0.782, 10.257, 21.986], [7.574, 5.652, 16.354], [2.795, 9.448, 13.35], [4.18, 4.005, 18.354], [2.529, 0.082, 20.167], [0.78, 1.198, 20.46], [2.53, 3.861, 21.563], [0.853, 1.473, 18.279], [6.034, 7.86, 19.971], [6.167, 9.153, 14.292], [1.819, 4.283, 11.872], [4.359, 6.681, 18.345], [0.737, 8.491, 16.198], [4.154, 5.366, 17.167], [2.652, 5.616, 15.065], [9.912, 9.871, 17.646], [8.687, 9.389, 15.054], [5.333, 3.493, 14.481], [7.809, 9.826, 10.232]]}, "structure_after_r2SCAN": {"cell_angstrom": [10.5, 10.5, 27.0], "elements": "O O O O O O Si O O O O Si O Si O O O O O O Si Si O O O Si O O Si Si O O Si O O O Si Si O O O Si O Si O Si O O O O O Si Si Si O O Si Si O Si O Si O Si O O O Si O O O Si O O O Hf O O O Hf Hf Hf O O O Hf Hf O O O O O O O O O O O Hf O O Hf O Hf O Hf O O Hf Hf O O Hf O O Hf Hf Hf O O O O O Hf Hf Hf O O O O O O Hf O O O Hf Hf O O Hf Hf O O Dy O O O Al Al O O Dy O", "tags": "1000110101101101010001000110101111010011010010111001100011011011001000101211222212112122121222211111122121122121211221122221211112122112111222121111111111", "positions_angstrom": [[1.55, 3.076, 14.092], [0.661, 9.747, 7.983], [6.392, 0.08, 5.718], [7.056, 6.276, 7.608], [8.294, 1.479, 11.593], [6.658, 4.379, 9.562], [3.548, 4.322, 8.23], [10.38, 0.086, 10.368], [1.014, 5.761, 5.36], [2.046, 8.857, 10.035], [1.157, 4.094, 17.566], [2.032, 4.522, 5.659], [7.839, 4.802, 14.366], [6.318, 9.949, 9.627], [0.21, 8.219, 5.865], [8.703, 1.771, 9.141], [8.786, 9.761, 6.708], [3.373, 5.266, 9.525], [6.623, 9.384, 8.132], [3.448, 2.837, 8.877], [7.683, 5.137, 8.539], [4.477, 6.507, 12.483], [4.848, 4.446, 7.26], [6.923, 8.059, 5.782], [3.56, 4.6, 5.007], [10.2, 6.555, 9.32], [5.535, 5.658, 11.592], [0.083, 6.417, 7.771], [3.398, 9.791, 10.106], [8.781, 2.547, 7.732], [4.841, 8.01, 12.974], [3.119, 6.685, 11.614], [0.569, 9.343, 9.549], [4.287, 5.537, 13.788], [0.452, 0.403, 5.604], [3.515, 6.836, 16.157], [10.4, 6.648, 6.161], [6.131, 1.59, 6.285], [0.883, 5.92, 10.203], [2.912, 1.808, 16.061], [1.228, 3.154, 5.21], [1.162, 4.38, 13.225], [7.602, 1.926, 6.844], [0.953, 1.858, 6.171], [10.067, 8.099, 9.738], [5.069, 4.354, 5.654], [8.77, 5.858, 9.507], [4.913, 9.145, 9.95], [6.191, 3.055, 11.94], [2.431, 1.623, 6.78], [10.278, 2.245, 7.225], [8.857, 0.654, 10.318], [6.647, 1.434, 11.736], [3.51, 1.493, 7.973], [5.62, 2.829, 5.333], [5.017, 1.381, 7.439], [8.786, 5.278, 13.113], [6.572, 4.49, 11.184], [8.871, 6.285, 5.675], [2.34, 5.545, 10.758], [3.354, 10.418, 11.585], [7.275, 6.494, 6.016], [7.971, 4.949, 11.772], [2.701, 2.001, 14.405], [2.263, 4.556, 7.271], [8.531, 4.134, 7.6], [6.341, 0.463, 12.955], [10.399, 9.663, 6.537], [6.222, 5.468, 5.261], [3.064, 0.186, 8.782], [10.089, 4.335, 12.968], [7.186, 9.444, 6.597], [4.443, 9.846, 14.824], [4.764, 10.41, 21.838], [4.902, 9.284, 17.878], [10.073, 7.991, 17.668], [10.001, 2.763, 19.837], [8.26, 7.97, 21.793], [8.266, 10.413, 21.841], [6.512, 4.011, 21.421], [6.406, 3.117, 17.732], [8.263, 1.352, 20.316], [10.063, 1.635, 16.137], [8.396, 4.038, 17.32], [4.762, 2.717, 21.788], [4.746, 0.366, 16.593], [4.767, 6.597, 20.315], [10.014, 0.233, 20.027], [9.744, 6.787, 15.989], [4.761, 5.16, 21.846], [6.652, 10.087, 16.228], [3.007, 2.757, 19.836], [1.267, 5.157, 21.851], [10.008, 8.011, 19.835], [6.516, 0.234, 20.024], [2.008, 0.509, 14.227], [4.082, 2.319, 13.732], [6.799, 7.392, 15.853], [2.878, 3.105, 17.729], [5.988, 2.164, 16.02], [8.207, 6.703, 18.126], [6.516, 9.262, 21.413], [6.509, 2.76, 19.833], [10.392, 8.02, 14.422], [8.262, 5.162, 21.85], [10.083, 2.92, 17.718], [9.166, 6.837, 13.277], [1.257, 2.715, 21.791], [10.01, 4.012, 21.425], [6.57, 8.24, 17.69], [6.515, 5.481, 20.031], [4.763, 1.631, 18.196], [8.263, 6.6, 20.321], [2.852, 10.036, 17.186], [5.996, 0.955, 10.271], [3.017, 9.259, 21.414], [1.267, 6.594, 20.318], [8.592, 0.186, 16.659], [1.325, 7.14, 18.238], [3.023, 8.006, 19.829], [8.256, 2.719, 21.794], [4.77, 7.968, 21.786], [10.015, 5.485, 20.038], [3.08, 8.111, 17.681], [4.763, 1.348, 20.313], [1.241, 0.27, 16.342], [3.543, 4.334, 16.002], [8.266, 9.186, 17.967], [8.155, 1.606, 18.114], [1.272, 7.965, 21.785], [6.124, 4.836, 16.401], [3.015, 5.479, 20.028], [10.014, 9.264, 21.418], [1.502, 8.468, 13.321], [1.47, 5.692, 14.148], [1.265, 10.406, 21.844], [8.007, 5.763, 16.244], [3.135, 9.485, 13.298], [4.62, 4.144, 18.245], [3.012, 0.231, 20.025], [1.262, 1.347, 20.318], [3.013, 4.011, 21.421], [1.319, 1.597, 18.147], [6.516, 8.01, 19.829], [6.5, 9.16, 14.217], [2.036, 4.36, 11.84], [4.842, 6.815, 18.199], [1.068, 8.621, 16.017], [4.589, 5.479, 17.049], [2.973, 5.663, 14.99], [10.338, 10.01, 17.524], [9.042, 9.469, 14.909], [5.601, 3.646, 14.439], [7.856, 9.832, 10.218]]}, "notes_on_the_results": {"known_limit": "Where our DFT code holds a lanthanide's 4f shell in the core, it uses pslibrary's PAW files with an added f projector. That projector was set by agreement with VASP, so a repeat in VASP isn't wholly independent. "}, "run_times": ["melt and quench of 2 cells with the learned potential PET-MAD, 64 runs (154 atoms): 1,965 to 4,939 s each on 4 vCPUs (AMD EPYC, Intel Xeon).", "r²SCAN relaxation in our DFT code, 126 runs (154 atoms): 100 to 594 s each on 16 vCPUs (AMD EPYC, Intel Xeon).", "HSE06 single point in our DFT code, 4 runs (154 atoms): 413 to 609 s each on 16 vCPUs (AMD EPYC)."]}